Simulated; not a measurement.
{"formula": "CuFeRhS4", "space_group": "P4_122", "property": "orbital make-up of the electronic states", "method": {"name": "r²SCAN, with Löwdin's projections of the states", "program": "our DFT code", "known_error": "In our tests on 61 crystals, our DFT code and VASP agreed within 0.05 eV on a centre and 1 point on a share nine times in ten, but another choice of orbitals often changes a share by 10 to 60% of itself, and typically moves a centre by 0.1 eV, or by 0.3 for an early metal's d and 0.7 for a metal's p."}, "notes": ["Our DFT code projects the states on free atoms' orbitals, made orthogonal by Löwdin's method, and our own script averages over energy, so counts and shares are approximate.", "A shell's centre is the mean energy of the middle 80% of its filled states, over all its element's atoms, and its marks are the means around their 10% and 90% points. Its count includes its share of the bonds, so a formally empty shell has one too.", "Energies are from the valence-band top, and states are counted down to −12 eV, or −17 for S 3p. A shell may have gaps between its marks, so its centre is a mean and needn't be a level. Weight in a distant band can pull a mark far out, and the centre too.", "The shares of the highest filled and the lowest empty state are means over any states that are degenerate with them. Those within 0.3 eV can differ, since a flatter band nearby can outweigh that state.", "The rest of the states lies in shells that aren't named, such as most elements' outer s, or in no orbital, as between the atoms. Most metals' empty p shells aren't projected on, so their neighbours' counts and shares take in part of that weight.", "The remaining notes are on the crystal's structure and ground state.", "r²SCAN's large moments can open a gap in a chalcogenide or pnictide of Fe, Co or Ni that is really a metal, as FeSe is, though a real gap may also be over twice as wide.", "r²SCAN can choose the wrong magnetic order, or give one to a crystal that really has none."], "values": {"filled_shells": {"Cu 3d": {"electrons_per_atom": 9.6, "centre_eV": -2.48, "lower_mark_eV": -4.4, "upper_mark_eV": -1.2}, "Fe 3d": {"electrons_per_atom": 6.4, "centre_eV": -3.13, "lower_mark_eV": -5.2, "upper_mark_eV": -0.8}, "Rh 4d": {"electrons_per_atom": 7.8, "centre_eV": -2.92, "lower_mark_eV": -5.7, "upper_mark_eV": -0.9}, "S 3p": {"electrons_per_atom": 4.6, "centre_eV": -4.03, "lower_mark_eV": -6.2, "upper_mark_eV": -1.0}}, "shares_within_0.3_eV_of_the_valence_band_top_percent": {"S 3p": 52, "Fe 3d": 17, "Cu 3d": 16, "Rh 4d": 12, "the rest": 3}, "shares_within_0.3_eV_of_the_conduction_band_bottom_percent": {"Fe 3d": 46, "S 3p": 34, "Rh 4d": 8, "Cu 3d": 5, "the rest": 6}, "shares_of_the_highest_filled_state_percent": {"S 3p": 73, "Cu 3d": 24, "the rest": 2}, "shares_of_the_lowest_empty_state_percent": {"S 3p": 38, "Fe 3d": 29, "Rh 4d": 16, "Cu 3d": 9, "the rest": 8}}, "structure": {"cell": {"a": 6.868, "c": 9.714}, "sites": [["Cu", "4c", 0.2533, 0.2533, 0.375], ["Fe", "4a", 0, 0.2478, 0], ["Rh", "4b", 0.5, 0.2434, 0], ["S", "8d", 0.0126, 0.2439, 0.7625], ["S", "8d", 0.246, 0.476, 0.9928]], "relaxed_in": "r²SCAN", "starting_structure": "a calculated one from the Open Quantum Materials Database"}, "ground_state": {"method": "r²SCAN", "program": "our DFT code", "energy_above_hull_meV_per_atom": 31, "magnetic_order": "antiferromagnetic"}, "run_times": {"this_property": ["Our DFT code, r²SCAN single point with density of states (28 atoms, 75 k-points, 384-point k-mesh for the density of states, spin-polarised): 9.6 min on 16 vCPUs (Intel Xeon)."]}}